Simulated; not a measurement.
{"molecule": "ZrCpBr", "what": "The cross section and rate for the ionisation of bromo(cyclopentadienyl)zirconium by electrons, with its polarisability, in the gas", "formula": "C5H5BrZr", "ligands": {"Cp": "cyclopentadienyl"}, "about": "Each species is calculated as one molecule in vacuum, in its lowest form found. Molecules are chosen to fill series, and some have never been made.", "series": ["The ions of MCpBr, in the gas", "The ions of ZrBrX, in the gas", "The ions of ZrCpX, in the gas", "The ions of ZrCp₂₋ₙBrₙ, in the gas", "The ions of ZrCpBrₙ, in the gas"], "method": {"structure": "The lowest form found of the neutral, a triplet, from starts that the learned potential OrbMol-v2 proposed. It was relaxed in ωB97X-D3(BJ), in PySCF.", "cross_section": "The binary-encounter-Bethe (BEB) model of Kim and Rudd (Phys. Rev. A 50, 3954), a formula with no fitted constant, on the binding and kinetic energies of Hartree–Fock orbitals from PySCF 2.15.1. Those are in def2-TZVP. The level with the largest share (100%) of the orbital that ωB97X-D3(BJ)'s ion lacks is moved to ωB97M-V's vertical ionisation energy, as is any that lies above that, and the others keep Hartree–Fock's energies, which are often too deep. The rates depend strongly on those levels, so they're rougher than the peak. It's the total over all the ions that a collision gives, but leaves out excitation followed by autoionisation. Orbitals of like energies are listed together. Atoms beyond Ne have that basis uncontracted, and SBKJC core potentials, after Huo and Kim (Chem. Phys. Lett. 319, 576). Ionisation from those cores is left out.", "on_G₀W₀'s_levels": "The same sum, on ωB97X-D3(BJ)'s orbitals in that basis, with their binding energies from PySCF's G₀W₀ (density-fitted, by analytic continuation), and with no level moved. Each estimates a band of the photoelectron spectrum, without spin–orbit coupling, though beyond about 20 eV a real band often breaks up into satellites. Levels that DFT puts deeper than 40 eV only keep DFT's energies, and are marked so. A level's make-up is Löwdin's, in the free atoms' orbitals. Each spin has levels of its own, which only roughly stand for the ion's multiplets.", "dipole_and_polarisability": "ωB97M-V without its VV10 term, in PySCF, with all electrons in x2c-TZVPPall and diffuse functions. The polarisability is the electronic part alone, from the dipole in small static fields."}, "checks_against_measurements": ["On 1 measured peak cross section of a transition metal's compound, BEB on Hartree–Fock's levels is off by 0.30 Å² (2.0%), but that is too few to judge. BEB on G₀W₀'s levels is off by 9.7%.", "The rates, and the cross sections away from the peak, aren't checked.", "On 23 measured first photoelectron bands of transition metals' compounds (mostly closed shells), G₀W₀ is off by a mean of 0.25 eV (2.6%) and at most 0.7 eV, which passes the limit of 5% that was set beforehand. Their deeper levels aren't checked.", "On 16 measured polarisabilities (of hydrides, halides, three metallocenes and OsO4), ωB97M-V is off by a mean of 0.31 Å³ (3.6%), which passes the limit of 6% that was set beforehand, as do its trends. It had no case like this one, so this counts as unchecked."], "vertical_ionisation_energy_eV": {"ωB97M-V": 6.26, "PBE0-D3(BJ)": 6.36, "r²SCAN-D4": 6.46, "B2GP-PLYP-D3(BJ)": 6.34, "CCSD(T)": 6.43}, "Hartree–Fock_orbitals_[binding_eV,kinetic_eV,electrons]": [[6.9, 23.9, 1, "moved to the ionisation energy"], [8.3, 36.7, 1], [9.7, 28.3, 4], [10.7, 17.9, 4], [11.4, 21.0, 2], [15.0, 36.8, 4], [15.1, 25.8, 2], [15.7, 34.3, 4], [19.9, 26.1, 2], [20.8, 35.8, 4], [26.5, 14.2, 2], [26.8, 41.4, 4], [32.3, 39.5, 2], [39.2, 41.5, 2], [40.0, 38.9, 1], [41.6, 40.0, 3], [66.9, 27.7, 1], [68.5, 27.3, 1], [306.2, 435.9, 10]], "BEB_cross_section_Å²": {"8 eV": 0.43, "10 eV": 1.12, "12 eV": 2.73, "15 eV": 5.42, "20 eV": 9.69, "30 eV": 15.2, "50 eV": 19.2, "70 eV": 19.8, "100 eV": 18.8, "200 eV": 14.5, "500 eV": 8.36, "1000 eV": 5.03}, "its_peak": {"eV": 66, "Å²": 19.8}, "BEB_rate_coefficient_for_Maxwellian_electrons_m³_per_s": {"kT = 2 eV": {"value": 1.7e-15, "with_the_methods'_highest_and_lowest_ionisation_energies": [1.5e-15, 1.7e-15]}, "kT = 3 eV": {"value": 8.6e-15, "with_the_methods'_highest_and_lowest_ionisation_energies": [8.3e-15, 8.6e-15]}, "kT = 5 eV": {"value": 4.1e-14, "with_the_methods'_highest_and_lowest_ionisation_energies": [4e-14, 4.1e-14]}, "kT = 10 eV": {"value": 1.7e-13, "with_the_methods'_highest_and_lowest_ionisation_energies": [1.6e-13, 1.7e-13]}}, "on_G₀W₀'s_levels": {"G₀W₀_levels_[binding_eV,kinetic_eV,electrons,make-up]": [[6.4, 24.7, 1, "56% Zr 4d, 39% Zr 5s"], [6.8, 36.2, 1, "90% Zr 4d"], [9.5, 27.3, 4, "66% C 2p, 29% Br 4p"], [10.2, 21.0, 4, "64% Br 4p"], [10.8, 21.3, 2, "84% Br 4p"], [13.7, 37.3, 4, "78% C 2p"], [13.9, 28.6, 2, "82% C 2p"], [14.2, 33.9, 3, "73% C 2p, 23% H 1s"], [14.3, 35.2, 1, "70% C 2p, 27% H 1s"], [18.1, 26.5, 2, "56% C 2p, 29% H 1s"], [18.5, 36.6, 4, "48% C 2p, 25% C 2s"], [22.5, 14.4, 2, "91% Br 4s"], [23.0, 42.2, 4, "54% C 2s, 29% C 2p"], [27.4, 39.9, 2, "61% C 2s, 22% C 2p"], [35.5, 40.5, 3, "97% Zr 4p"], [36.6, 40.2, 3, "97% Zr 4p"], [60.1, 27.7, 2, "97% Zr 4s", "DFT's"], [280.2, 435.4, 10, "99% C 1s", "DFT's"]], "BEB_cross_section_Å²": {"8 eV": 0.55, "10 eV": 1.41, "12 eV": 3.38, "15 eV": 6.51, "20 eV": 11.3, "30 eV": 17.5, "50 eV": 21.8, "70 eV": 22.2, "100 eV": 21.0, "200 eV": 16.1, "500 eV": 9.22, "1000 eV": 5.53}, "its_peak": {"eV": 64, "Å²": 22.2}, "BEB_rate_coefficient_for_Maxwellian_electrons_m³_per_s": {"kT = 2 eV": 2e-15, "kT = 3 eV": 1e-14, "kT = 5 eV": 4.8e-14, "kT = 10 eV": 1.9e-13}, "agreement": "Its first level, at 6.41 eV, is 2% above ωB97M-V's vertical ionisation energy. Its peak is 13% above that on Hartree–Fock's levels, and its rate at kT = 3 eV is 20% above theirs."}, "in_ωB97M-V": {"dipole_moment_D": 3.69, "mean_polarisability_Å³": 18.7}, "atoms_in_ωB97X-D3(BJ)_Å": "Zr 0.000 0.000 0.000; C -1.368 -1.681 -1.274; C -1.020 -0.645 -2.166; C -1.631 0.552 -1.710; C -2.359 0.244 -0.526; C -2.189 -1.140 -0.263; H -1.040 -2.709 -1.340; H -0.399 -0.748 -3.044; H -1.590 1.514 -2.201; H -2.971 0.928 0.042; H -2.618 -1.687 0.564; Br 1.966 0.771 1.400", "run_times": ["ωB97X-D3(BJ) relaxations of a neutral species, with its vibrations, and its single points in four functionals and with spin–orbit coupling, and its ions at that structure, its Hartree–Fock orbitals and its dipole in small fields, in PySCF (12 atoms): 2,968 s on 8 vCPUs (AMD EPYC).", "ωB97X-D3(BJ) single points of a neutral and its cation, with the neutral's Hartree–Fock orbitals and G0W0 levels, in PySCF (12 atoms): 198 s on 8 vCPUs (Intel Xeon)."]}